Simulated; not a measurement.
{"formula": "Cs4Fe3F10", "space_group": "Cmce", "property": "Bader charges", "method": {"name": "r²SCAN+U (U = 2.5 eV on Fe), with Bader's analysis of the density", "program": "our DFT code", "known_error": "In our tests on over 100 crystals, our DFT code's and VASP's mean charges of an element differed by 0.01 e in the median, and by about 0.3 e at most, in perchlorates, where our DFT code's match a calculation with all the electrons."}, "notes": ["A Bader charge is not an oxidation state: in a salt it's usually smaller, and in an alloy it also counts how the atoms share the space.", "Our own script averages the atoms' charges, and gives any maximum of the density on a bond between two like atoms of a non-metal or metalloid to those atoms.", "The remaining notes are on the crystal's structure and ground state.", "In our tests on five chlorides and bromides, the gap in r²SCAN with a U was up to 1.5 eV too narrow. We have tested no fluoride, whose gap may be several eV too narrow.", "r²SCAN+U can choose the wrong magnetic order, or give one to a crystal that really has none."], "structure": {"cell": {"a": 6.27, "b": 14.471, "c": 14.219}, "sites": [["Cs", "8f", 0, 0.0385, 0.3613], ["Cs", "8f", 0, 0.2446, 0.1053], ["Fe", "4a", 0, 0, 0], ["Fe", "8f", 0, 0.1252, 0.8468], ["F", "8e", 0.25, 0.3787, 0.25], ["F", "8f", 0, 0.019, 0.1486], ["F", "8f", 0, 0.2423, 0.366], ["F", "16g", 0.2167, 0.101, 0.9657]], "relaxed_in": "r²SCAN+U (U = 2.5 eV on Fe)", "starting_structure": "a measured one from the Crystallography Open Database"}, "values": {"mean_charges_e": {"Cs": 0.92, "Fe": 1.56, "F": -0.84}, "mean_basin_volumes_Å3": {"Cs": 34.2, "Fe": 9.6, "F": 15.3}}, "ground_state": {"method": "r²SCAN+U", "program": "our DFT code", "energy_above_hull_meV_per_atom": 8, "magnetic_order": "antiferromagnetic"}, "run_times": {"this_property": ["Our DFT code, r²SCAN+U single point with Bader charges (34 atoms, 80 k-points, spin-polarised): 1.7 min on 16 vCPUs (AMD EPYC)."]}}